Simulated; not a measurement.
{"formula": "Cu3Au2Al", "space_group": "Cmmm", "property": "plasma frequency and Fermi velocity", "method": {"name": "r²SCAN", "program": "The DFT code and BoltzTraP2 26.3.1", "known_error": "In our tests on 28 metals, its plasma frequencies missed the measured ones by 13% in the median and were mostly too high, most of all in the magnets Fe and FeSn, at 1.7 and 2.6 times the measured."}, "notes": ["BoltzTraP2 interpolated the bands from 1428 irreducible k-points. The sums over the Fermi surface are at 300 K, without spin–orbit coupling. The plasma frequency is Drude's, unscreened. All electrons are taken to have one mean free path λ, which isn't calculated. Correlations that make electrons heavier are left out."], "values": {"plasma_frequency_eV": 6.92, "rms_fermi_velocity_1e5_m_per_s": 9.39, "resistivity_times_mean_free_path_1e-16_ohm_m2": 9.94, "lowest_plasma_frequency_eV": 6.67, "highest_plasma_frequency_eV": 7.09, "resistivity_times_mean_free_path_along_best_axis_1e-16_ohm_m2": 9.6, "resistivity_times_mean_free_path_along_worst_axis_1e-16_ohm_m2": 10.5}, "structure": {"cell": {"a": 3.993, "b": 12.014, "c": 7.018}, "sites": [["Cu", "4k", 0, 0, 0.2526], ["Cu", "8n", 0, 0.3257, 0.2654], ["Au", "2b", 0.5, 0, 0], ["Au", "2c", 0.5, 0, 0.5], ["Au", "4i", 0, 0.166, 0], ["Al", "4j", 0, 0.1607, 0.5]], "relaxed_in": "r²SCAN", "starting_structure": "a calculated one from the Alexandria database"}, "ground_state": {"method": "r²SCAN", "program": "dft", "energy_above_hull_meV_per_atom": 52, "magnetic_order": "none"}, "notes_on_the_results": {"notes": ["The plasma frequency is 7.09 eV along c, 6.98 along a and 6.67 along b, with a root mean square of 6.92. On their own k-mesh, these sums have 0.29 states per eV and atom at the Fermi level.", "The resistivity times λ is 9.60 × 10⁻¹⁶ Ω m² along a, 9.77 along c and 10.5 along b, with a harmonic mean of 9.94.", "The remaining notes are on the crystal's structure and ground state.", "The crystal's relaxation began in space group C2/m with 12 atoms in the primitive cell, and ended within 0.03 Å of the higher symmetry of space group Cmmm."]}, "run_times": {"this_property": ["r²SCAN single point with band energies, 8 runs (12 atoms, 300 k-points): from 10 s (bands at 88 k-points) to 39 s (bands at 714 k-points) on 16 vCPUs, summing to 3.0 min.", "BoltzTraP2, band interpolation and Boltzmann transport, 4 runs (12 atoms, 7 bands): from 14 s (88 irreducible k-points) to 31 s (1,428 irreducible k-points) on 4 vCPUs (AMD EPYC), summing to 84 s.", "Together these used 53 vCPU-minutes."]}}